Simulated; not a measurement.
{"material": "amorphous Si₉₀La₁₀ oxide", "family": "silicate glasses and oxynitrides", "design": {"base": "Si", "second": "La", "second_percent": 10, "third": null, "third_percent": 0, "fourth": null, "fourth_percent": 0, "nitrogen": 0}, "nominal_atomic_percent": {"La": 3.39, "O": 66.1, "Si": 30.51}, "method": "One cell of this glass, which learned potentials quenched from the melt and DFT then relaxed. One cell's values scatter about the glass's. Springs kept the hot anions from pairing. So fast a quench leaves more disorder than a real glass has, and the composition may really crystallise or unmix. VASP then calculated the cells in r²SCAN+rVV10 at one k-point, without spin. A cell counts as relaxed if no force is over 0.15 eV/Å. A learned potential proposes how the ions follow a strain or a field, and directions in which it slides are pinned. That can leave one cell's modulus a fifth too high. The moduli are Voigt's averages, an upper bound. Neighbours are counted within 1.32 times the cation's usual distance to its three nearest anions, and their means are over the cations. The mean bond length averages each kind of bond's median. The formation energy is from the elements' crystals and molecules, whose runs had their own cutoff and k-meshes, with no correction. The electrons' responses are plain r²SCAN's. The spectrum is of independent electrons on a finer mesh, with the empty bands raised by HSE06's shift. Tauc's line is fitted where α is 30,000 to 200,000 per cm, and no gap is given where it ends well below the cells' lowest transitions. The index is at 633 nm, from ε∞ in a finite field, with that spectrum's dispersion.", "check_against_measurements": {"summary": "Against measurements on dense films and bulk glasses of oxides and oxynitrides, this method's mean error, and its root-mean-square error in a change, were: density 1% low and 5% (45 cases); Young's modulus 18% low and 21% (29 cases); index 1% high and 3% (34 cases); dielectric constant κ 3% low and 37% (76 cases); Tauc gap 13% low and 23% (31 cases, and 1 with no value). Over amorphous materials of all sorts, they were 1% high and 2% for 50 bond lengths, and 1% high and 13% for 53 coordination numbers. No formation energy or thermal conductivity was compared.", "properties": {"density": {"bar": "met", "least_change_taken_as_resolved": "12%"}, "Young's modulus": {"bar": "missed, with an error in a change of 21% (23% among films), against a bar of 11% and 64% for predicting no change", "least_change_taken_as_resolved": "26%"}, "refractive index": {"bar": "missed, with an error in a change of 4.1% among films, against a bar of 3.5% and 19% for predicting no change", "least_change_taken_as_resolved": "7%"}, "dielectric constant κ": {"bar": "missed, with an error in a change of 37% (45% among films), against a bar of 15% and 90% for predicting no change", "least_change_taken_as_resolved": "57%"}, "Tauc gap": {"bar": "missed, with an error in a change of 23%, against a bar of 9% and 39% for predicting no change", "least_change_taken_as_resolved": "26%"}, "mean bond length": {"bar": "missed, with an error in a change of 2.7% among films, against a bar of 2% and 22% for predicting no change", "least_change_taken_as_resolved": "4%"}, "mean coordination number": {"bar": "missed, with an error in a change of 13% (15% among films), against a bar of 10% and 69% for predicting no change", "least_change_taken_as_resolved": "17%"}}}, "atoms_in_the_cell": {"La": 2, "O": 65, "Si": 31}, "density_g_per_cm3": 2.581, "youngs_modulus_gpa": 71.102, "mean_coordination": 4.091, "mean_bond_length_angstrom": 1.682, "formation_energy_ev_per_atom": -2.995, "bulk_modulus_gpa": 35.662, "shear_modulus_gpa": 30.445, "failures": [], "structure_from_the_learned_potential": {"cubic_cell_side_angstrom": 11.228, "positions_angstrom": {"La": [[9.654, 4.942, 4.321], [1.032, 7.735, 4.71]], "O": [[4.61, 6.268, 1.573], [3.089, 8.888, 8.598], [1.762, 3.078, 5.025], [2.223, 10.318, 6.388], [5.059, 10.149, 10.154], [3.306, 3.987, 0.748], [6.028, 0.959, 0.243], [1.947, 3.815, 7.499], [8.259, 10.992, 1.083], [7.923, 4.961, 6.962], [3.971, 6.496, 7.619], [5.509, 2.198, 5.008], [2.832, 2.653, 9.701], [10.68, 7.122, 3.136], [1.455, 2.159, 0.769], [11.097, 10.748, 7.772], [5.693, 10.153, 1.727], [2.168, 6.349, 0.749], [10.387, 8.753, 5.433], [6.548, 2.868, 7.382], [4.1, 2.109, 7.333], [4.048, 6.488, 4.153], [5.63, 10.188, 4.663], [5.755, 8.11, 3.138], [7.787, 9.538, 5.924], [3.489, 8.057, 5.824], [3.584, 9.833, 3.124], [1.665, 0.257, 2.605], [5.525, 9.429, 7.432], [7.837, 3.671, 9.499], [9.29, 4.708, 0.121], [7.562, 7.409, 7.743], [3.467, 4.96, 5.817], [5.437, 7.658, 9.464], [8.737, 6.99, 1.452], [8.225, 2.287, 0.532], [8.618, 8.764, 3.481], [4.154, 1.182, 3.038], [6.834, 1.274, 2.745], [6.535, 5.75, 3.176], [10.16, 9.211, 1.381], [10.901, 6.662, 0.006], [7.364, 9.331, 9.392], [8.245, 3.907, 2.972], [10.352, 3.141, 5.354], [0.471, 0.812, 5.497], [8.419, 6.972, 5.371], [8.525, 6.941, 10.087], [9.726, 8.682, 8.511], [1.544, 6.641, 9.446], [1.046, 4.374, 10.658], [0.14, 2.239, 3.164], [6.253, 0.46, 6.714], [5.516, 3.452, 2.736], [0.883, 5.548, 5.481], [5.868, 6.443, 5.936], [9.951, 10.617, 10.293], [5.952, 5.169, 8.627], [1.334, 8.066, 7.245], [10.703, 0.57, 1.246], [1.732, 1.227, 7.842], [0.749, 9.152, 9.699], [6.814, 4.463, 0.741], [3.55, 11.187, 0.789], [4.017, 5.704, 10.233]], "Si": [[10.669, 9.874, 9.058], [8.313, 8.089, 8.977], [1.064, 5.979, 10.847], [1.968, 4.409, 5.957], [2.693, 2.497, 8.083], [3.227, 0.028, 2.387], [5.766, 9.18, 9.066], [7.346, 1.091, 1.196], [5.089, 10.873, 0.366], [2.173, 3.253, 11.058], [4.813, 6.262, 8.952], [6.306, 10.179, 6.159], [5.541, 1.91, 6.596], [9.331, 6.316, 0.106], [9.576, 8.048, 2.372], [1.637, 8.108, 8.869], [4.203, 6.434, 5.897], [7.083, 4.145, 8.152], [0.349, 2.29, 4.8], [6.825, 4.363, 2.394], [8.005, 3.75, 11.112], [1.048, 0.17, 6.862], [8.842, 8.601, 5.092], [5.184, 6.619, 3.048], [7.361, 6.434, 6.505], [9.775, 10.628, 0.684], [5.212, 9.589, 3.194], [2.785, 8.917, 6.989], [5.507, 1.996, 3.407], [3.605, 5.578, 0.556], [0.677, 1.354, 1.926]]}}, "structure_relaxed_by_dft": {"cubic_cell_side_angstrom": 11.208, "positions_angstrom": {"La": [[9.604, 4.897, 4.347], [1.03, 7.713, 4.698]], "O": [[4.624, 6.254, 1.562], [3.094, 8.876, 8.58], [1.782, 3.049, 5.037], [2.236, 10.305, 6.37], [5.032, 10.131, 10.127], [3.301, 3.973, 0.763], [5.99, 0.963, 0.243], [1.955, 3.832, 7.502], [8.219, 10.951, 1.071], [7.935, 4.974, 6.937], [3.958, 6.478, 7.599], [5.495, 2.201, 4.997], [2.824, 2.636, 9.698], [10.629, 7.101, 3.145], [1.436, 2.152, 0.776], [11.093, 10.736, 7.766], [5.662, 10.124, 1.715], [2.179, 6.344, 0.746], [10.378, 8.773, 5.412], [6.582, 2.871, 7.331], [4.115, 2.14, 7.34], [4.026, 6.469, 4.134], [5.61, 10.18, 4.656], [5.748, 8.091, 3.152], [7.776, 9.534, 5.912], [3.503, 8.044, 5.807], [3.562, 9.803, 3.119], [1.643, 0.262, 2.614], [5.511, 9.402, 7.414], [7.839, 3.67, 9.472], [9.284, 4.691, 0.127], [7.54, 7.412, 7.725], [3.5, 4.924, 5.801], [5.421, 7.636, 9.45], [8.695, 6.981, 1.44], [8.197, 2.272, 0.524], [8.588, 8.771, 3.464], [4.131, 1.178, 3.036], [6.808, 1.261, 2.742], [6.533, 5.731, 3.185], [10.142, 9.185, 1.373], [10.881, 6.656, 0.014], [7.346, 9.314, 9.386], [8.227, 3.872, 2.957], [10.353, 3.134, 5.39], [0.468, 0.794, 5.474], [8.413, 6.984, 5.354], [8.504, 6.912, 10.058], [9.716, 8.667, 8.501], [1.547, 6.627, 9.426], [1.042, 4.368, 10.653], [0.138, 2.265, 3.172], [6.226, 0.459, 6.714], [5.496, 3.447, 2.717], [0.913, 5.531, 5.461], [5.866, 6.443, 5.908], [9.941, 10.613, 10.28], [5.952, 5.157, 8.59], [1.34, 8.052, 7.221], [10.644, 0.579, 1.282], [1.745, 1.24, 7.804], [0.755, 9.134, 9.689], [6.802, 4.462, 0.73], [3.516, 11.164, 0.786], [4.015, 5.667, 10.209]], "Si": [[10.658, 9.862, 9.049], [8.3, 8.077, 8.962], [1.066, 5.974, 10.83], [1.994, 4.393, 5.949], [2.698, 2.506, 8.079], [3.202, 0.022, 2.388], [5.748, 9.157, 9.05], [7.317, 1.077, 1.192], [5.054, 10.851, 0.36], [2.164, 3.242, 11.052], [4.804, 6.238, 8.93], [6.29, 10.165, 6.148], [5.539, 1.919, 6.584], [9.311, 6.302, 0.103], [9.537, 8.032, 2.363], [1.641, 8.094, 8.849], [4.202, 6.419, 5.878], [7.096, 4.145, 8.121], [0.36, 2.282, 4.805], [6.811, 4.352, 2.383], [7.996, 3.738, 11.087], [1.054, 0.17, 6.843], [8.833, 8.608, 5.072], [5.181, 6.601, 3.044], [7.354, 6.444, 6.484], [9.744, 10.609, 0.689], [5.195, 9.567, 3.192], [2.794, 8.904, 6.969], [5.484, 1.993, 3.398], [3.612, 5.558, 0.556], [0.654, 1.36, 1.937]]}}, "run_times": ["melt and quench on the learned potential PET-MAD-S 1.6 (with VASP's single points, to correct its pressure), 4 runs (98 to 103 atoms): 4,999 to 6,422 s each on 4 vCPUs (AMD EPYC, Intel Xeon).", "r²SCAN+rVV10 relaxation in VASP, 6 runs (98 to 103 atoms): 301 to 1,398 s each on 16 vCPUs (AMD EPYC, Intel Xeon).", "r²SCAN response to a field in VASP, 4 runs (98 to 100 atoms): 1,085 to 1,617 s each on 16 vCPUs (AMD EPYC, Intel Xeon).", "r²SCAN+rVV10 force constants in VASP, 4 runs (98 to 100 atoms): 487 to 1,025 s each on 16 vCPUs (AMD EPYC, Intel Xeon).", "r²SCAN+rVV10 elastic constants in VASP, 6 runs (98 to 103 atoms): 761 to 1,522 s each on 16 vCPUs (AMD EPYC, Intel Xeon).", "HSE06 levels in VASP, 4 runs (98 to 100 atoms): 157 to 402 s each on 16 vCPUs (AMD EPYC, Intel Xeon).", "r²SCAN optical spectrum in VASP, 4 runs (98 to 100 atoms): 435 to 817 s each on 16 vCPUs (AMD EPYC, Intel Xeon).", "melt and quench on the learned potential PET-MAD-S 1.6, 2 runs (98 to 100 atoms): 2,945 to 3,205 s each on 4 vCPUs (Intel Xeon)."]}